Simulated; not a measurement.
{"formula": "Ti5TaO12", "space_group": "C2/m", "property": "a calculation that gave no result", "of": {"calculation": "a fit to the energies of spin orders", "settings": {"transition": "Curie"}}, "method": {"name": "a fit to the energies of spin orders, for the crystal as relaxed in r²SCAN+U (U = 1.4 eV on Ti)", "program": "The DFT code for the ground state"}, "notes": ["The remaining notes are on the crystal's structure and ground state.", "The ground state's two gaps alone don't show whether spin–orbit coupling has inverted the bands.", "r²SCAN+U can choose the wrong magnetic order, or give one to a crystal that really has none.", "A U can give moments to a compound with one d electron that really has none, as it does the metal SrVO₃, and VO₂, whose ions really pair."], "caution": "The crystal's structure or ground state is in some doubt; see the notes after the results.", "structure": {"cell": {"a": 8.862, "b": 6.589, "c": 7.2, "beta": 113.13}, "sites": [["Ti", "2a", 0, 0, 0], ["Ti", "4i", 0.3377, 0, 0.328], ["Ti", "4i", 0.3433, 0, 0.8424], ["Ta", "2c", 0, 0, 0.5], ["O", "4g", 0, 0.2956, 0], ["O", "4i", 0.1024, 0, 0.2969], ["O", "4i", 0.2327, 0, 0.0382], ["O", "4i", 0.4357, 0, 0.6301], ["O", "8j", 0.1645, 0.1989, 0.6646]], "relaxed_in": "r²SCAN+U (U = 1.4 eV on Ti)", "starting_structure": "a guess, made by putting other elements into another crystal's structure, and relaxing or resizing it with learned potentials"}, "ground_state": {"method": "r²SCAN+U", "program": "dft", "energy_above_hull_meV_per_atom": 10, "magnetic_order": "ferromagnetic", "kind_of_order_is_decided_in_this_method": false}, "notes_on_the_results": {"notes": ["The calculation in r²SCAN+U (U = 1.4 eV on Ti) gave no ordering temperature. The couplings were to be fitted to the energies of collinear orders. 16 runs were made, in cells of up to 36 atoms, of which 2 are left out, for moments that changed their sizes or directions. The k-meshes have 50 to 128 points. That leaves too few to fix the couplings, so there are no values. Spins that turn over or change size with their order don't follow a Heisenberg model.", "The remaining notes are on the crystal's structure and ground state.", "The magnetic order is undecided, since the lowest states are too close to rank with confidence.", "The gap depends on the order: in r²SCAN+U and on the same k-points, another state, with opposed spins and no net moment, has a gap that is 0.12 eV wider."]}, "run_times": {"this_calculation": ["r²SCAN+U single point, 20 runs (spin-polarised): from 27 s to 15 min (both of those: 36 atoms, 60 k-points) on 16 vCPUs, summing to 37 min."]}}